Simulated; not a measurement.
{"formula": "RbAlThSe4", "space_group": "P2_1/m", "property": "relaxed structure and formation energy", "method": {"name": "r²SCAN+rVV10", "program": "our DFT code"}, "notes": ["A learned potential took the relaxation's first steps, and DFT finished it. No distortion of lower symmetry was looked for, except any that an order of spins or orbitals brings, so the crystal may be unstable against one.", "The values with spin–orbit coupling rest on a further run, with no atom moved. All the others leave it out. In our tests on ThN and ThTe, the coupling raised the formation energy by 0.01 eV per atom in our DFT code, but by 0.06 and 0.03 in VASP.", "The hull is built from a list of measured and predicted phases of these elements, in the same method. Most of those were relaxed by a learned potential and then loosely by DFT, which in a few left the potential's cell as it was.", "In our tests the cohesive energies of Th to Cm missed by up to 1 eV per atom.", "A label such as Se1 counts that element's sites, in the structure's order.", "The formation energy is relative to bcc Rb, fcc Al, fcc Th and trigonal Se.", "Our list of phases has no other structure of this formula, so none was compared.", "Thorium has no stable isotope, so this crystal is radioactive.", "The gap in r²SCAN+rVV10 is typically 20 to 30% too narrow, by our tests."], "values": {"formation_energy_eV_per_atom": -1.616, "energy_above_hull_meV_per_atom": 32, "cohesive_energy_eV_per_atom": 4.72, "band_gap_eV": 2.12, "gap_is_direct": false, "least_direct_gap_eV": 2.35, "density_g_per_cm3": 5.29, "volume_Å3_per_atom": 29.6, "magnetic_order": "none", "formation_energy_with_spin_orbit_eV_per_atom": -1.614, "band_gap_with_spin_orbit_eV": 2.08, "least_direct_gap_with_spin_orbit_eV": 2.33, "dimensions_of_bonding": 3, "is_polar": false, "nearest_neighbours_Å": {"Al–Se": 2.34, "Th–Se": 2.92, "Rb–Se": 3.33}, "neighbours": {"Rb": "8 Se at 3.33 to 3.67 Å [1 more Se at 4.34 Å]", "Al": "4 Se (1 at 2.34, 1 at 2.37 and 2 at 2.38 Å) [AlSe₄ tetrahedron, angles 99 to 115°]", "Th": "8 Se (6 at 2.92 to 3.01 and 2 at 3.71 Å) and 2 Al at 3.51 and 3.61 Å [1 more Se at 4.30 Å]", "Se1": "1 Al at 2.34 Å, 1 Th at 2.92 Å and 3 Rb (1 at 3.48 and 2 at 3.67 Å)", "Se2": "1 Al at 2.37 Å, 3 Th (1 at 2.92 and 2 at 3.71 Å) and 1 Rb at 3.33 Å", "Se3": "1 Al at 2.38 Å, 2 Th at 2.98 and 3.01 Å and 2 Rb at 3.59 and 3.66 Å"}, "shortest_distances_of_other_pairs_Å": {"Rb–Al": 3.94}, "lowest_mixture_of_other_formulas": [{"formula": "RbAlSe2", "space_group": "C2/c", "share_of_atoms": 0.571, "formation_energy_eV_per_atom": -1.357, "structure_is_from": "Alexandria"}, {"formula": "ThSe2", "space_group": "Pnma", "share_of_atoms": 0.429, "formation_energy_eV_per_atom": -2.036, "structure_is_from": "the Materials Project"}], "energy_above_that_mixture_meV_per_atom": 32}, "structure": {"cell": {"a": 6.792, "b": 6.935, "c": 9.311, "beta": 109.08}, "sites": [["Rb", "2e", 0.2477, 0.25, 0.442], ["Al", "2e", 0.7204, 0.25, 0.8244], ["Th", "2e", 0.2669, 0.25, 0.9452], ["Se", "2e", 0.9179, 0.25, 0.6605], ["Se", "2e", 0.9361, 0.25, 0.0818], ["Se", "4f", 0.4808, 0.5102, 0.789]], "relaxed_in": "r²SCAN+rVV10", "before_relaxation": {"source": "a calculated one from the Alexandria database", "space_group": "P2_1/m", "cell": {"a": 6.863, "b": 7.027, "c": 9.583, "beta": 108.39}, "sites": [["Rb", "2e", 0.2403, 0.25, 0.4412], ["Al", "2e", 0.7263, 0.25, 0.8321], ["Th", "2e", 0.2696, 0.25, 0.9474], ["Se", "2e", 0.9268, 0.25, 0.6719], ["Se", "2e", 0.9411, 0.25, 0.0819], ["Se", "4f", 0.486, 0.5091, 0.7961]]}}, "notes_on_the_results": {"notes": ["Through its 4 Se, Al shares edges with 4 Th. Through its 8 Se, Th shares edges with 4 Al and 4 Th, and corners with 2 Th. That count leaves out Rb.", "No moments survive from a start with parallel spins.", "The band gap is indirect, from Γ to the zone-boundary point k = (0.5, 0, 0). The least direct gap lies at a point near k = (0.32, 0, −0.1). Here k is in the reciprocal axes of the conventional cell."], "on_the_method": {"known_error": "On compounds with a large volume per atom in our tests, it missed measured formation enthalpies by 0.06 eV per atom and volumes by 1.7% on average. Its competing phases and elements may have used any of our builds. Put on one zero, their energies agreed within 0.13 meV per atom in nine of ten, but about one magnetic run in fifty ended in another state."}}, "run_times": {"relaxation_and_ground_state": ["The learned potential PET-MAD, first guess at the structure, which DFT may not use (14 atoms): 13 s on 4 vCPUs (Intel Xeon).", "Our DFT code, r²SCAN+rVV10 single point, 2 runs (14 atoms): 13 s (18 k-points) and 30 s (24 k-points, spin-polarised) on 4 vCPUs (Intel Xeon).", "Our DFT code, r²SCAN+rVV10 single point (14 atoms, 96 k-points): 9 s on 16 vCPUs (Intel Xeon).", "Our DFT code, r²SCAN+rVV10 relaxation (14 atoms, 24 k-points, 7 steps): 17 s on 16 vCPUs (Intel Xeon).", "Our DFT code, r²SCAN+rVV10 single point with band energies, 3 runs (14 atoms, 24 k-points): from 5 s (bands at 30 k-points) to 16 s (bands at 85 k-points) on 16 vCPUs, summing to 31 s.", "Our DFT code, r²SCAN+rVV10+SOC single point with band energies (14 atoms, 18 k-points, bands at 15 k-points): 32 s on 16 vCPUs (Intel Xeon).", "Together these used 27 vCPU-minutes."]}}